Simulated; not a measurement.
{"formula": "Ag2SO3", "space_group": "P2_1/c", "property": "elastic stiffness", "method": {"name": "r²SCAN, from the stresses under strains of about 1% with the atoms relaxed, at 0 K", "program": "dft", "known_error": "In our tests of r²SCAN on semiconductors and insulators without moments, the bulk modulus was typically 6% from the measured one (167 crystals), and the shear modulus 4%, mostly too high (57)."}, "notes": ["The constants are the independent ones, in Voigt's notation, with x along a and y in the plane of a and b.", "The first three moduli are a polycrystal's, as Hill's means of Reuss's and Voigt's bounds, and they give the sound speeds and the Debye temperature. The hydrostatic bulk modulus is a single crystal's, in the limit of zero pressure. The minimum conductivity is Cahill's estimate of what vibrations alone would carry in the same solid fully disordered, at high temperature, and isn't the crystal's.", "An elastically stable crystal can still have unstable vibrations.", "The remaining notes are on the crystal's structure and ground state.", "r²SCAN puts Cu's and Ag's filled d levels too high, so such a compound's gap is typically 0.8 to 1.5 eV too narrow, and can close."], "values": {"bulk_modulus_GPa": 53.4, "shear_modulus_GPa": 12.9, "young_modulus_GPa": 35.9, "poisson_ratio": 0.39, "elastically_stable": true, "elastic_constants_GPa": {"C11": 67.5, "C12": 48.3, "C13": 45.6, "C22": 82.6, "C23": 44.1, "C33": 63.3, "C44": 18.1, "C55": 11.2, "C66": 14.5, "C15": -7.6, "C25": -3.6, "C35": 0.2, "C46": 1.1}, "density_g_per_cm3": 5.59, "hydrostatic_bulk_modulus_GPa": 52.4, "bulk_modulus_bounds_GPa": [52.4, 54.4], "shear_modulus_bounds_GPa": [12.1, 13.8], "universal_anisotropy_index": 0.76, "bulk_over_shear_modulus": 4.13, "young_moduli_along_x_y_z_GPa": [25.5, 44.0, 27.4], "linear_compressibilities_along_x_y_z_per_TPa": [7.63, 3.87, 7.59], "longitudinal_sound_speed_km_per_s": 3.55, "transverse_sound_speed_km_per_s": 1.52, "mean_sound_speed_km_per_s": 1.72, "debye_temperature_K": 209, "minimum_lattice_thermal_conductivity_W_per_m_K": 0.61}, "measured": ["Measured: density 5.4 g/cm³."], "structure": {"cell": {"a": 4.603, "b": 8.01, "c": 10.276, "beta": 111.88}, "sites": [["Ag", "4e", 0.069, 0.0217, 0.2027], ["Ag", "4e", 0.3652, 0.1129, 0.5641], ["S", "4e", 0.313, 0.7076, 0.6201], ["O", "4e", 0.1644, 0.6238, 0.1281], ["O", "4e", 0.3086, 0.6944, 0.4721], ["O", "4e", 0.3462, 0.2196, 0.784]], "relaxed_in": "r²SCAN", "starting_structure": "a measured one from the Crystallography Open Database"}, "ground_state": {"method": "r²SCAN", "program": "dft", "energy_above_hull_meV_per_atom": 97, "magnetic_order": "none"}, "run_times": {"this_property": ["r²SCAN relaxation in a fixed cell for the elastic constants, 9 runs (24 atoms, 60 k-points): from 43 s (5 steps) to 2.2 min (7 steps) on 4 vCPUs, summing to 14 min."]}}